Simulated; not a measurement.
{"defect": "interstitial H", "place": "0.9 Å from the electrode's outer plane at interface 2", "stack": "orthorhombic Hf₀.₅Zr₀.₅O₂ between W(001) electrodes with 6.0 more O per nm²", "series": ["Interstitial H, in a stack of orthorhombic Hf₀.₅Zr₀.₅O₂ between W(001) electrodes with 6.0 more O per nm², by its depth", "Interstitials at interface 2, in a stack of orthorhombic Hf₀.₅Zr₀.₅O₂ between W(001) electrodes with 6.0 more O per nm², by the element", "Interstitial H at the interface, for orthorhombic Hf₀.₅Zr₀.₅O₂ between electrodes, by the electrode"], "model": "The clean cell has 274 atoms and an area of 133 Å², with sides of 11.4 and 11.7 Å. It repeats the electrode and the oxide with no vacuum, so it's a shorted capacitor with two interfaces, whose outer planes of metal are 18.6 Å apart. The electrode is 6 atomic planes of bcc W(001). It's strained by +3.0% and −1.2% in the plane, to fit the oxide, which has r²SCAN's lattice. The oxide has 8 O atoms beyond its formula for each interface. Its interior is polarised across the layers, from interface 2 towards interface 1, and its planes of Hf and Zr alternate. From interface 1 to 2, its planes of 10 cations have 18, 20, 20, 20, 20, 20 and 18 O atoms before, between and after them. The learned potential PET-MAD annealed its faces from 2200 K, with springs that kept the electrode whole and the layers from mixing. r²SCAN took the lowest of 3 such stacks, tried 14 local disturbances on it (none of the last round lowered it by over 0.06 eV), and relaxed its atoms and period. It is one model, and a real interface has many structures. ", "method": "Plane-wave PAW DFT, with waves that fade out about a cutoff of 510 eV and end at 561, a shifted 2×2×1 k-mesh and 0.2 eV of Gaussian smearing, extrapolated to none. The meta-GGA r²SCAN relaxed all the atoms. The screened hybrid HSE06, the meta-GGA LAK and the GGA PBEsol are single points on its structures. Each functional's last run had a search for lower electronic states, and a free spin unless a note says otherwise. A hybrid gives the oxide the widest gap of these, and is the least suited to the metal. The learned potential PET-MAD tried it in 14 voids of this region, and relaxed 29 more starts around the best. r²SCAN relaxed 5 of the resulting forms. Before r²SCAN's lowest form was chosen, another learned potential relaxed 64 distortions of the best so far, and r²SCAN relaxed 3 of the new forms that it gave. The lattice is the clean stack's. Every formation energy includes r²SCAN's step to a 4×4×1 mesh, which is +0.02 eV. The oxide's band edges are its bulk's in the same functional, lined up by the potential at its inner atoms. The cell is neutral, so any charge on the defect comes from the electrodes, whose Fermi level sets it. Every value is for this cell's 7.5 × 10¹³ defects per cm², with no correction to a lone defect. Inside the oxide that density favours smaller charges, lowers a positive defect's levels and raises a negative one's. No value has vibrations or temperature.", "known_errors": "Against 10 measured barriers for electrons, in stacks with stoichiometric interfaces, HSE06 was 1.34 eV off on average (42% of their size), mostly too low. That failed our check, as it did no better between like cases than predicting no change. Against 8 measured barriers for electrons, in stacks with oxidised interfaces, HSE06 was 0.80 eV off on average (25% of their size), mostly too low. That failed our check, as it did no better between like cases than predicting no change. A defect's shift of the barrier had the measured sign in 9 of 9 cases in HSE06, as a median over sites, though 7 of those medians were under 0.1 eV. No formation energy or size of a shift was checked. Where this model's barriers differ from a real gate's, a defect inside the oxide can take another charge there, and its energy differs by about its charge times that. In r²SCAN, doubling the cell's area (at one k-point) lowered the formation energies of charged defects inside the oxide by 0.07 to 0.21 eV in HfO₂ (four cases, averaging 3.5% of their mean size) and by 0.4 to 0.5 eV in SiO₂ (three, 23%). It moved two in amorphous Al₂O₃ by −0.1 and +0.7 eV, the second of which had rebuilt the small cell's glass, and two at an interface by up to 0.06 eV. A harder search, from other random starts, agreed within 0.02 eV in 22 of 23 sampled cases, and lowered one O vacancy in a glass by 1.4 eV (23%). Both used only PET-MAD. Further starts from another learned potential lowered 5 of 50 cases by over 0.1 eV, by a median of 0.4 eV (19%) and up to 4.8, and the method says whether this case had those. No search annealed, so a lower form can still be missed, above all in a glass.", "conventions": "A formation energy exchanges atoms with H₂ molecules. Edges and peaks count from the Fermi level, and the near atoms' places from the defect, with z rising through the oxide from interface 1 to 2. The barrier runs from the Fermi level to the oxide's conduction edge. The bands' shift fades towards a far electrode because the two are shorted. The barrier's shift follows that of the bands back to the nearer interface, and a positive one raises the electrode's effective work function.", "formation_energy_eV": {"HSE06": -0.24, "LAK": -0.18, "r²SCAN": -0.18, "PBEsol": -0.27}, "electron_barrier_of_the_clean_interface_eV": {"HSE06": 2.1, "LAK": 1.74, "r²SCAN": 1.69, "PBEsol": 1.4}, "shift_of_that_barrier_eV": {"HSE06": 0.11, "LAK": 0.11, "r²SCAN": 0.1, "PBEsol": 0.08}, "agreement_of_the_functionals": {"formation_energy": "the same sign in all, with a spread of 0.09 eV, or 41% of its mean size", "shift_of_the_barrier": "the same sign in all, with a spread of 0.03 eV, or 30% of its mean size"}, "relaxed_structure": {"r²SCAN": {"bonds_angstrom": {"H275": {"W11": 1.87, "W6": 1.92, "Hf239": 2.3}}, "new_bonds_between_host_atoms_angstrom": {"Hf248–O268": 2.6}, "largest_move_of_a_host_atom_angstrom": {"within 5 Å": 0.34, "beyond": 0.05}, "near_atoms_angstrom": {"H275": [0.0, 0.0, 0.0], "W11": [0.93, 1.34, 0.91], "W6": [-0.92, -1.4, 0.94], "Hf239": [0.4, 0.87, -2.09], "O270": [-2.21, -0.71, -0.39], "O255": [2.04, 0.93, -0.74], "O268": [-0.2, 2.31, -0.54], "O250": [0.33, -2.35, -0.48], "W17": [1.27, -0.87, 2.48], "W26": [-1.35, 0.82, 2.48], "O237": [-1.26, -0.19, -2.81], "O222": [1.17, -0.89, -3.11], "W12": [-1.56, 3.05, 0.9], "W2": [3.48, -0.31, 0.8], "W13": [-3.49, 0.32, 0.92], "W5": [1.6, -3.12, 1.01], "O271": [3.39, -1.38, -0.76]}}}, "other_minima_without_the_electronic_search": {"r²SCAN": [{"eV_higher": 0.23, "bonded_to": "three W"}, {"eV_higher": 0.26, "bonded_to": "three W"}, {"eV_higher": 0.31, "bonded_to": "three W"}, {"eV_higher": 0.56, "bonded_to": "one O"}]}, "electrons": {"HSE06": {"oxide_edges_nearest_the_defect_in_the_clean_stack_eV": {"valence": -3.46, "conduction": 2.1}, "bader_electrons_gained_by_the_electrode": -0.35, "bader_charges": {"H275": -0.45, "W11": 0.98, "W6": 1.04, "Hf239": 2.73}, "their_changes_from_the_clean_stack": {"W11": 0.11, "W6": 0.12, "Hf239": -0.02}, "spin_on_the_near_atoms_muB": 0.0, "shift_of_the_oxide's_bands_eV_by_distance_from_that_interface": {"4 Å": 0.08, "7 Å": 0.08, "9 Å": 0.07, "12 Å": 0.05, "15 Å": 0.03}}, "LAK": {"oxide_edges_nearest_the_defect_in_the_clean_stack_eV": {"valence": -2.84, "conduction": 1.74}, "bader_electrons_gained_by_the_electrode": -0.39, "bader_charges": {"H275": -0.5, "W11": 1.01, "W6": 1.06, "Hf239": 2.73}, "their_changes_from_the_clean_stack": {"W11": 0.13, "W6": 0.14, "Hf239": -0.01}, "spin_on_the_near_atoms_muB": 0.0, "shift_of_the_oxide's_bands_eV_by_distance_from_that_interface": {"4 Å": 0.08, "7 Å": 0.08, "9 Å": 0.06, "12 Å": 0.05, "15 Å": 0.03}}, "r²SCAN": {"oxide_edges_nearest_the_defect_in_the_clean_stack_eV": {"valence": -2.76, "conduction": 1.69}, "bader_electrons_gained_by_the_electrode": -0.35, "bader_charges": {"H275": -0.46, "W11": 0.96, "W6": 1.02, "Hf239": 2.68}, "their_changes_from_the_clean_stack": {"W11": 0.11, "W6": 0.13, "Hf239": -0.02}, "spin_on_the_near_atoms_muB": 0.0, "shift_of_the_oxide's_bands_eV_by_distance_from_that_interface": {"4 Å": 0.07, "7 Å": 0.07, "9 Å": 0.06, "12 Å": 0.04, "15 Å": 0.03}}, "PBEsol": {"oxide_edges_nearest_the_defect_in_the_clean_stack_eV": {"valence": -2.47, "conduction": 1.4}, "bader_electrons_gained_by_the_electrode": -0.31, "bader_charges": {"H275": -0.4, "W11": 0.9, "W6": 0.96, "Hf239": 2.56}, "their_changes_from_the_clean_stack": {"W11": 0.09, "W6": 0.1, "Hf239": -0.02}, "spin_on_the_near_atoms_muB": 0.0, "shift_of_the_oxide's_bands_eV_by_distance_from_that_interface": {"4 Å": 0.06, "7 Å": 0.06, "9 Å": 0.05, "12 Å": 0.04, "15 Å": 0.02}}}, "run_times": ["survey of an interstitial's places with the learned potential PET-MAD (275 atoms): 67 s on 16 vCPUs (AMD EPYC).", "search of the defect's forms with the learned potential PET-MAD (275 atoms): 230 s on 16 vCPUs (AMD EPYC).", "relaxation with r²SCAN, 9 runs (274 to 275 atoms): 97 to 462 s each on 32 vCPUs (AMD EPYC, Intel Xeon).", "single point with r²SCAN, 4 runs (274 to 275 atoms): 347 to 1,337 s each on 32 vCPUs (AMD EPYC).", "relaxations with a learned potential, and not DFT (275 atoms): 13 s on one shared H100.", "single point with HSE06 (274 atoms): 322 s on one H200.", "single point with HSE06 (275 atoms): 356 s on one H100.", "single point with LAK, 2 runs (274 to 275 atoms): 2,712 to 4,591 s each on 32 vCPUs (AMD EPYC).", "single point with PBEsol, 2 runs (274 to 275 atoms): 509 to 902 s each on 32 vCPUs (AMD EPYC)."]}